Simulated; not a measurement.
{"formula": "Sr3TeS2", "space_group": "P-3m1", "property": "Seebeck coefficient against doping and temperature", "of": {"carriers": "holes"}, "method": {"name": "Boltzmann equation at a constant relaxation time, on HSE06's bands with spin–orbit coupling, as our own script fitted them to its levels and r²SCAN's", "program": "The DFT code and BoltzTraP2 26.3.1", "known_error": "In our only tests with gaps over 1 eV in r²SCAN, on three oxides and TiCoSb, whose gaps reach 2.2 eV, it fell short of all 14 measured coefficients, typically by a third. Our checks add no k-points between the lines that a note describes, so a value can occasionally be off by several times what they show, above all where many bands cross near an edge, as in a supercell."}, "notes": ["Each mass is that of one parabolic band with as many holes and the same conductivity or Seebeck coefficient.", "While one sign of carrier conducts, the coefficient depends on how the relaxation time changes with energy, and not on its length. The second set of values has scattering in proportion to the density of states, which in doped crystals missed measurements by more, nearly always falling short, and sometimes had the wrong sign.", "The highest power factor is sought among the dopings of 10¹⁷ to 10²¹ per cm³ that give the coefficient the carriers' own sign, and leave the Fermi level within 0.5 eV of the gap.", "Doping only moves the Fermi level in the static crystal's bands, which is crude at 10²¹ per cm³. Phonon drag and polarons are left out, and whether the crystal can be so doped or so heated isn't calculated.", "The remaining notes are on the crystal's structure and ground state.", "The gap in r²SCAN+rVV10 is typically 20 to 30% too narrow, by our tests.", "With spin–orbit coupling a gap in r²SCAN+rVV10 is usually too narrow, so it needn't be nearer the real one than the gap without."], "caution": "Some of these results are doubtful; see the notes after them.", "structure": {"cell": {"a": 4.396, "c": 10.84}, "sites": [["Sr", "1a", 0, 0, 0], ["Sr", "2d", "1/3", "2/3", 0.3116], ["Te", "1b", 0, 0, 0.5], ["S", "2d", "1/3", "2/3", 0.8441]], "relaxed_in": "r²SCAN+rVV10", "starting_structure": "a calculated one from the Open Quantum Materials Database"}, "values": {"net_doping_per_cm3": [1e+18, 1e+19, 1e+20, 1e+21], "seebeck_coefficient_microvolt_per_K": {"300 K": [460, 267, 98, 19], "600 K": [543, 346, 157, 46], "900 K": [591, 393, 201, 76]}, "seebeck_coefficient_with_scattering_by_density_of_states_microvolt_per_K": {"300 K": [400, 210, 70, -3], "600 K": [496, 300, 120, 1], "900 K": [545, 348, 157, 14]}, "seebeck_coefficient_by_axis_microvolt_per_K": {"a": {"300 K": [463, 269, 99, 19], "600 K": [545, 348, 158, 45], "900 K": [592, 395, 202, 76]}, "c": {"300 K": [396, 199, 10, null], "600 K": [459, 260, 64, null], "900 K": [506, 308, 117, null]}}, "conductivity_over_relaxation_time_1e18_per_ohm_m_s": {"300 K": [0.044, 0.43, 3.7, 17], "600 K": [0.036, 0.35, 3.2, 17], "900 K": [0.03, 0.3, 2.8, 17]}, "conductivity_over_relaxation_time_by_axis_1e18_per_ohm_m_s": {"a": {"300 K": [0.063, 0.62, 5.4, 25], "600 K": [0.052, 0.52, 4.7, 25], "900 K": [0.044, 0.44, 4.1, 25]}, "c": {"300 K": [0.0055, 0.049, 0.19, null], "600 K": [0.0024, 0.023, 0.13, null], "900 K": [0.0014, 0.013, 0.09, null]}}, "undoped_seebeck_coefficient_microvolt_per_K": {"900 K": -540}, "undoped_seebeck_coefficient_with_scattering_by_density_of_states_microvolt_per_K": {"900 K": -389}, "undoped_seebeck_coefficient_by_axis_microvolt_per_K": {"a": {"900 K": -311}, "c": {"900 K": -1310}}, "undoped_conductivity_over_relaxation_time_1e18_per_ohm_m_s": {"900 K": 2e-05}, "undoped_conductivity_over_relaxation_time_by_axis_1e18_per_ohm_m_s": {"a": {"900 K": 2.3e-05}, "c": {"900 K": 1.4e-05}}, "undoped_carriers_of_each_sign_per_cm3": {"900 K": 210000000000000.0}, "fermi_level_below_the_valence_band_top_eV": {"300 K": [-0.07, -0.01, 0.08, 0.38], "600 K": [-0.21, -0.09, 0.06, 0.37], "900 K": [-0.36, -0.18, 0.02, 0.36]}, "conductivity_mass_in_electron_masses": {"300 K": [0.64, 0.66, 0.77, 1.7], "600 K": [0.79, 0.8, 0.89, 1.7], "900 K": [0.94, 0.95, 1.0, 1.7]}, "seebeck_mass_in_electron_masses": {"300 K": [0.77, 0.78, 0.76, 0.64], "600 K": [0.73, 0.73, 0.7, 0.77], "900 K": [0.71, 0.71, 0.7, 0.87]}, "highest_power_factor_over_relaxation_time_1e10_W_per_m_K2_s": {"300 K": 4.1, "600 K": 7.9, "900 K": 12}, "doping_at_that_power_factor_per_cm3": {"300 K": 4e+19, "600 K": 8e+19, "900 K": 1e+20}, "seebeck_coefficient_at_that_power_factor_microvolt_per_K": {"300 K": 155, "600 K": 172, "900 K": 172}, "gap_of_these_bands_eV": 2.06}, "ground_state": {"method": "r²SCAN+rVV10", "program": "dft", "energy_above_hull_meV_per_atom": 37, "magnetic_order": "none"}, "notes_on_the_results": {"notes": ["The bands are r²SCAN's, corrected by a fit to HSE06's own levels at 54 k-points. Near the edges the fit misses a point that is left out of it by about 1 meV, on average.", "The bands have a gap of 2.06 eV, against a gap of 1.69 eV in r²SCAN with spin–orbit coupling.", "Within 0.3 eV of their top, the valence bands have maxima at Γ (one valley).", "The sums count the calculated bands' states within 1.2 eV of the band edges, with BoltzTraP2's limit on the Fermi function's argument (fd._FD_XMAX) set to 60. For the second set, our script finds the mean squared velocity at each energy in bins of 0.005 meV, on up to eight randomly shifted k-meshes.", "BoltzTraP2 interpolated the bands from 450 k-points that symmetry leaves distinct, and misses further points near the edges by about 1 meV. The crystal's lattice planes lie up to 10.8 Å apart, so each k-point near a band edge was put on a line of 12 across the zone, at right angles to those planes. As a check, the sums were repeated with lines of half as many, and with a Fourier series that is smoother from one line to the next, each time with other random shifts. That changes the given tables of Seebeck coefficients and conductivities by 1% or less, with a coefficient's size taken as at least 86 μV/K and at most 500. The values along an axis are null wherever it conducts under 2% as well as the best, since the fit's errors of a few meV can exceed the bands' own dispersion along it.", "The undoped values hang on the gap, and the coefficient above all on the assumption that electrons and holes have the same relaxation time. At 900 K they hold only for a perfect crystal, since a real one's defects can outnumber so few carriers. At 300 and 600 K so few carriers cross the gap that they aren't given.", "The values without an axis are for grains of all orientations side by side. It can conduct under 5% as well along c as it does at best, so the coefficient there is of little use."]}, "run_times": {"this_property": ["r²SCAN single point, 2 runs (6 atoms): 6 s (81 k-points) and 8 s (243 k-points) on 4 vCPUs (AMD EPYC).", "r²SCAN single point with band energies, 2 runs (6 atoms, 81 k-points): 7 s (bands at 11 k-points) and 10 s (bands at 58 k-points) on 4 vCPUs (AMD EPYC).", "r²SCAN+SOC single point with band energies, 3 runs (6 atoms, 81 k-points): from 5 s (bands at 31 k-points) to 15 s (bands at 93 k-points) on 16 vCPUs (AMD EPYC), summing to 35 s.", "r²SCAN+SOC single point with band energies, 2 runs (6 atoms, 81 k-points): 9 s (bands at 2 k-points) and 12 s (bands at 7 k-points) on 4 vCPUs (Intel Xeon).", "Gaussian-process model of a hybrid's correction to the bands, 3 runs: 1 s each on 4 vCPUs (AMD EPYC), summing to 3 s.", "HSE06+SOC single point with band energies, 2 runs (6 atoms, 36 k-points, light settings): 50 s (bands at 20 k-points) and 55 s (bands at 27 k-points) on 16 vCPUs (AMD EPYC).", "r²SCAN+SOC single point with band energies, 2 runs (6 atoms, 81 k-points, bands at 130 k-points): 68 to 77 s each on 16 vCPUs (Intel Xeon).", "BoltzTraP2, band interpolation and Boltzmann transport, 3 runs (6 atoms, 5 bands): from 9 s to 11 s (both of those: 450 irreducible k-points) on 4 vCPUs (AMD EPYC), summing to 30 s.", "BoltzTraP2, band interpolation and search for valleys (6 atoms, 5 bands, 196 irreducible k-points): 3 s on 4 vCPUs (AMD EPYC).", "Together these used 82 vCPU-minutes."]}}